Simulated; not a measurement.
{"step": "C2H2* → 2 CH*", "face": "Mo₅Si₃(110)", "about": "Part of a network of reactions for the thermal atomic layer deposition of Mo5Si3 on itself. The slab was cut from the crystal at rev-vdW-DF2's lattice (a = 9.661, c = 4.905 Å), and is 6.8 Å thick, with its lowest 39% of atoms held and Si outermost. In rev-vdW-DF2 it had the lowest surface energy of 18 endings of 3 low-index faces that aren't polar, each in its smallest cell, at chemical potentials midway between those of the film's equilibria with its two neighbouring solids. In rev-vdW-DF2's tests of this slab with Cl, CO and an adatom, a finer k-mesh than the energies' moved an energy of adsorption by up to 0.01 eV (0.7%), a wider cell (where the site was the same) by 0.010 eV (0.5%), and more held layers by 0.11 eV (5.8%), where the percentages are of those energies' mean size.", "method": "Plane-wave PAW DFT in our DFT code. rev-vdW-DF2 made the structures and vibrations, from starts that learned potentials proposed, and r²SCAN+rVV10, optB88-vdW and RPBE are single points on those structures. optB88-vdW is close kin to rev-vdW-DF2, so their agreement shows little, and RPBE has no dispersion, so it binds large fragments too weakly. A star marks what is adsorbed. Each fragment is alone in its cell on a clean face, where a film that grows is crowded and rough. Energies are electronic, with no zero-point energy unless they say so. The slab is Mo30Si24, with its lowest 21 atoms held, in a cell of 1.01 nm² by 22.5 Å, with a dipole correction. Its k-mesh is 2×2 shifted for structures and 3×3 for energies, which are extrapolated from a Gaussian smearing of 0.2 eV. Each energy had a search for lower electronic states. rev-vdW-DF2's also tested for a magnet, and the other methods have spin only where it found one. Wavenumbers are with the slab held still, so by the reduced mass the stretch of a bond to one of its atoms is too low, by up to about half where that atom is much the lighter. Reactants and products are each at their lowest found, and apart, from runs that aren't among those timed here. Free molecules and solids were relaxed in rev-vdW-DF2 too, in cells and meshes of their own, and each method has one cutoff for them and the slab. Atoms count as bonded within 1.22 times the sum of their covalent radii plus 0.1 Å, and hollows of different stacking aren't told apart.", "search": "The learned potential PET-MAD began 18 scans and 40 guesses with the bonds half made, and refined the lowest, which it also tried at 24 other places. Another learned potential climbed from 32 copies of the lowest tops. DFT tried 2 of the lowest paths, and a lower one may exist. Moves between sites and conformers are taken to be faster than the step. One calculator jumped between all these structures, which is the likely cause of any warning on its trajectory's energy.", "known_errors": ["Against 15 barriers of small molecules on Ru, Rh, Ir and NiAl, derived from measurements (three are those of functionals that match molecular beams, one of them RPBE), the mean absolute error was 0.41 eV (46% of the mean size) in rev-vdW-DF2, 0.50 (55%) in r²SCAN+rVV10, 0.35 (39%) in optB88-vdW and 0.16 (18%) in RPBE. On average rev-vdW-DF2 put the 7 from the gas 0.56 eV (77%) too low, the 5 splittings on the surface 0.29 eV (31%) too low and the 3 recombinations 0.28 eV (22%) too high. In rev-vdW-DF2, 29 differences between them of over 0.2 eV (0.87 on average) were 58% off, and 86% had the right sign. So rev-vdW-DF2 missed our pass mark (0.2 eV and 25%, with differences under 50% off and 85% right in sign). RPBE met it. Trends between faces are barely tested. No measured case had a halogen, a precursor or a large ligand, or was on Mo or a silicide.", "A random 162 steps were searched again on PET-MAD alone, about three times as hard and from another seed. In rev-vdW-DF2 its top was over 0.1 eV lower (about 14% of a typical barrier) in 24, and that much higher in 11. Only 10 of the lower ones were converged saddles that lead to the products, and those were at most 0.5 eV lower.", "As a test of the program alone, VASP made r²SCAN+rVV10 single points on the same structures for 1099 steps of smaller fragments without spin. Its barriers differed from our DFT code's by a mean 0.004 eV (0.6% of their mean size), and by at most 0.03."], "outcome": "The top is a saddle that was converged on DFT's forces, with a negative curvature along its mode. DFT relaxations from its two sides gave the structures before and after it. Those could stop at 0.05 eV/Å, so either may be a shelf and no true minimum.", "top_above_the_reactants_eV": {"rev-vdW-DF2": 1.57, "r²SCAN+rVV10": 1.69, "optB88-vdW": 1.63, "RPBE": 1.62, "range": "0.12 eV, 7% of their mean size (0.12 eV without RPBE)"}, "top_above_the_free_molecule_eV": {"rev-vdW-DF2": -1.15, "r²SCAN+rVV10": -1.25, "optB88-vdW": -1.02, "RPBE": -0.45, "range": "0.80 eV, 83% of their mean size (0.23 eV without RPBE)", "signs": "agree"}, "reaction_energy_eV": {"rev-vdW-DF2": 0.11, "r²SCAN+rVV10": 0.1, "optB88-vdW": 0.14, "RPBE": 0.17, "range": "0.07 eV, 54% of their mean size (0.04 eV without RPBE)", "signs": "agree"}, "rates": {"about": "By transition-state theory, at kT/h over the highest in free energy of the top and the two sides, with no tunnelling, diffusion or count of equivalent paths. Where two fragments meet, a constant is per site, and is to be multiplied by both coverages. The adsorbate's atoms vibrate harmonically on a rigid slab, with imaginary modes and those under 50 cm⁻¹ raised to that, which understates the entropy of what is loosely bound.", "°C": [200, 300, 400], "forward": {"rev-vdW-DF2_zero_point_change_to_the_top_eV": -0.1, "rev-vdW-DF2_prefactor_over_the_top_at_300_°C_per_s": "8.8e+12", "log10_rate_constant_per_s": {"rev-vdW-DF2": [-2.8, 0.0, 2.0], "r²SCAN+rVV10": [-4.1, -1.0, 1.1], "optB88-vdW": [-3.4, -0.5, 1.6], "RPBE": [-3.3, -0.4, 1.7], "range": [1.3, 1.0, 0.9], "range_without_RPBE": [1.3, 1.0, 0.9]}}, "backward": {"rev-vdW-DF2_zero_point_change_to_the_top_eV": 0.01, "rev-vdW-DF2_prefactor_over_the_top_at_300_°C_per_s": "6.7e+12", "log10_rate_constant_per_s": {"rev-vdW-DF2": [-2.8, -0.1, 1.9], "r²SCAN+rVV10": [-4.3, -1.3, 0.8], "optB88-vdW": [-3.2, -0.4, 1.6], "RPBE": [-2.7, 0.0, 2.0], "range": [1.6, 1.3, 1.2], "range_without_RPBE": [1.5, 1.2, 1.1]}}, "from_the_gas": {"about": "Of an ideal gas that is trapped at every collision, and then either leaves or takes this step, on 15 sites a nm².", "collisions_per_site_and_s_at_10_Pa": [16000.0, 14000.0, 13000.0], "log10_chance_per_collision": {"rev-vdW-DF2": [0.0, 0.0, 0.0], "r²SCAN+rVV10": [0.0, 0.0, 0.0], "optB88-vdW": [0.0, 0.0, 0.0], "RPBE": [-0.1, -0.4, -0.8], "range": [0.1, 0.4, 0.8], "range_without_RPBE": [0.0, 0.0, 0.0]}}}, "in_rev-vdW-DF2": {"apart": {"C2H2*": "C to 1 Mo and 1 Si (×2)", "CH*": "C to 2 Mo and 1 Si"}, "along_the_path": {"before": {"eV_against_the_top_on_the_structures_mesh": -1.04, "parting_C1–C3_Å": 1.43, "bonded": "C to 1 Mo and 1 Si (×2)"}, "top": {"eV_against_the_top_on_the_structures_mesh": 0.0, "parting_C1–C3_Å": 1.96, "bonded": "C to 2 Mo and 1 Si; C to 1 Mo and 2 Si"}, "after": {"eV_against_the_top_on_the_structures_mesh": -1.36, "parting_C1–C3_Å": 2.92, "bonded": "C to 2 Mo and 1 Si; C to 1 Mo and 2 Si"}}, "at_the_top": {"bonds_to_the_slab_Å": {"C1–Si(s)": [1.91], "C1–Mo(s)": [2.17, 2.25], "C3–Si(s)": [1.89, 2.39], "C3–Mo(s)": [2.08]}, "own_bonds_Å": {"C1–H2": 1.1, "C3–H4": 1.09}, "bader_charge_e": -1.99, "bader_charges_e": {"C1": -1.12, "H2": 0.08, "C3": -1.04, "H4": 0.09}, "work_function_eV": {"clean": 4.92, "with_it": 4.57}, "d_band_centre_of_the_bonded_atoms_when_clean_eV": -0.32, "largest_move_of_a_slab_atom_Å": 0.16, "wavenumbers_cm-1": "529i 305 427 466 531 583 644 694 894 938 3041 3085", "structure_Å": "C1 0.00 0.00 0.39; H2 0.23 0.28 1.43; C3 -0.78 -1.73 0.89; H4 -0.49 -1.80 1.94; Si(s) -1.03 1.11 -0.78; Mo(s) 1.77 0.40 -0.93; Mo(s) 0.00 -1.64 -1.03; Si(s) -0.59 -3.97 0.07; Si(s) -2.41 -2.23 0.06"}}, "notes": ["No barrier was sought between the gas and its adsorbed state."], "run_times": ["a search for a fragment's poses with the learned potential PET-MAD (58 atoms): 144 s on 16 vCPUs (AMD EPYC).", "a search for a step's saddles with the learned potential PET-MAD (58 atoms): 726 s on 16 vCPUs (Intel Xeon).", "rev-vdW-DF2 search for a saddle and its ends in our DFT code, with the learned potential PET-MAD choosing the steps (58 atoms): 1,011 s on 16 vCPUs (Intel Xeon).", "rev-vdW-DF2 relaxation of a slab in our DFT code (54 atoms): 20 s on 16 vCPUs (AMD EPYC).", "rev-vdW-DF2 single point on a slab in our DFT code, with a search for lower electronic states, 3 runs (54 to 58 atoms): 14 to 187 s each on 16 vCPUs (AMD EPYC, Intel Xeon).", "r²SCAN+rVV10 single point on a slab in our DFT code, with a search for lower electronic states, 2 runs (54 to 58 atoms): 68 to 105 s each on 16 vCPUs (AMD EPYC, Intel Xeon).", "optB88-vdW single point on a slab in our DFT code, with a search for lower electronic states, 2 runs (54 to 58 atoms): 19 to 63 s each on 16 vCPUs (AMD EPYC, Intel Xeon).", "RPBE single point on a slab in our DFT code, with a search for lower electronic states, 2 runs (54 to 58 atoms): 16 to 68 s each on 16 vCPUs (AMD EPYC, Intel Xeon).", "searches for saddles and their ends with a learned potential, and not DFT (58 atoms): 16 s on one shared H100.", "rev-vdW-DF2 force constants of an adsorbate by finite differences in our DFT code (58 atoms): 212 s on 16 vCPUs (AMD EPYC)."]}